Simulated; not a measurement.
{"formula": "Na3Sc3ZrSe8", "space_group": "R-3m", "property": "effective masses", "method": {"name": "r²SCAN without spin–orbit coupling or phonons, as the bare bands' conductivity masses, averaged over each edge's carriers at 300 K", "program": "The DFT code and BoltzTraP2 26.3.1", "known_error": "In our tests against HSE06 with spin–orbit coupling, r²SCAN's mean masses were 8% off for the electrons of 12 semiconductors and 13% off for the holes of nine, which were mostly too light."}, "notes": ["A carrier's mass is the harmonic mean over directions.", "The distance to the next band is the least at one k-point, among the states within 0.1 eV of the edge.", "Spin–orbit coupling splits a degenerate valence top, and can make the holes' density-of-states mass lighter.", "The remaining notes are on the crystal's structure and ground state.", "The gap in r²SCAN is typically 20 to 30% too narrow, by our tests."], "structure": {"cell": {"a": 7.792, "c": 20.87}, "sites": [["Na", "9d", 0.5, 0, 0.5], ["Sc", "9e", 0.5, 0, 0], ["Zr", "3a", 0, 0, 0], ["Se", "6c", 0, 0, 0.2603], ["Se", "18h", 0.1669, 0.8331, 0.5938]], "relaxed_in": "r²SCAN", "starting_structure": "a calculated one from the Alexandria database"}, "values": {"electron_mass_mₑ": 0.89, "electron_masses_by_direction_mₑ": {"in the ab plane": 0.72, "along c": 1.7}, "electron_density_of_states_mass_mₑ": 1.2, "effective_density_of_conduction_states_at_300_K_per_cm3": 3.3e+19, "conduction_bottom_at": "Γ", "distance_to_the_next_conduction_band_eV": 0.02, "hole_mass_mₑ": 0.56, "hole_masses_by_direction_mₑ": {"in the ab plane": 0.38, "along c": 7.5}, "hole_density_of_states_mass_mₑ": 1.5, "effective_density_of_valence_states_at_300_K_per_cm3": 4.4e+19, "valence_top_at": "Γ", "distance_to_the_next_valence_band_eV": 0.0}, "ground_state": {"method": "r²SCAN", "program": "dft", "energy_above_hull_meV_per_atom": 0, "magnetic_order": "none"}, "notes_on_the_results": {"notes": ["Two bands meet at the valence top, to within 5 meV."]}, "run_times": {"this_property": ["r²SCAN single point with band energies (15 atoms, 3×3×3 k-mesh, bands at 24 k-points): 18 s on 4 vCPUs (Intel Xeon).", "r²SCAN single point with band energies, 5 runs (15 atoms, 3×3×3 k-mesh): from 11 s (bands at 167 k-points) to 30 s (bands at 249 k-points) on 16 vCPUs, summing to 87 s.", "BoltzTraP2, band interpolation and Boltzmann transport (15 atoms, 6 bands, 536 irreducible k-points): 22 s on 4 vCPUs (AMD EPYC).", "Together these used 26 vCPU-minutes."]}}